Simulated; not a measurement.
{"formula": "Ca2Mg5Si8O22(OH)2", "space_group": "C2/m", "property": "relaxed structure and ground state", "method": {"name": "PBE0", "program": "dft", "in_general": "The crystal is relaxed with density functional theory in a plane-wave PAW code, using PBE0, a hybrid functional with a quarter of exact exchange, with spin. DFT starts from a learned potential's guess (PET-MAD or PET-OMat) where that lies near the starting structure, and from the starting structure too where the guess goes far. A few collinear magnetic orders are tried wherever a moment survives, and the relaxation keeps the starting symmetry unless such an order lowers it. All this is at 0 K, for perfectly ordered crystals, without zero-point energy, spin–orbit coupling, a Hubbard U or long-range dispersion forces. Here r²SCAN relaxes each crystal first and searches its magnetic orders. PBE0 then relaxes it again on a coarser k-mesh, and its energy is corrected to the usual mesh by the change that r²SCAN shows between the two. In HSE06, where we tested it, that leaves an error of about 2 meV per atom in an insulator, and up to 20 in a metal. Where both functionals give a crystal no moments and a gap of over 0.15 eV, and r²SCAN shows that the coarser mesh displaces its structure, that is corrected in the same way."}, "values": {"volume_Å3_per_atom": 11.17, "density_g_per_cm3": 2.95, "formation_energy_eV_per_atom": -2.876, "band_gap_eV": 7.6, "least_direct_gap_eV": 7.6, "magnetic_order": "none"}, "structure": {"cell": {"a": 9.901, "b": 18.061, "c": 5.288, "beta": 104.44}, "sites": [["Ca", "4g", 0, 0.2779, 0], ["Mg", "2c", 0, 0, 0.5], ["Mg", "4g", 0, 0.088, 0], ["Mg", "4h", 0, 0.1771, 0.5], ["H", "4i", 0.2083, 0, 0.2643], ["Si", "8j", 0.213, 0.3287, 0.6982], ["Si", "8j", 0.2226, 0.4157, 0.2063], ["O", "4i", 0.1086, 0, 0.2145], ["O", "4i", 0.3331, 0, 0.7902], ["O", "8j", 0.1103, 0.0865, 0.7167], ["O", "8j", 0.1186, 0.1721, 0.2232], ["O", "8j", 0.1336, 0.2527, 0.7071], ["O", "8j", 0.1567, 0.3665, 0.4052], ["O", "8j", 0.1589, 0.3809, 0.9157]], "relaxed_in": "PBE0", "starting_structure": "a measured one from the Crystallography Open Database", "before_relaxation": {"space_group": "C2/m", "cell": {"a": 9.836, "b": 18.045, "c": 5.275, "beta": 104.75}, "sites": [["Ca", "4g", 0, 0.278, 0], ["Mg", "2c", 0, 0, 0.5], ["Mg", "4g", 0, 0.0878, 0], ["Mg", "4h", 0, 0.1765, 0.5], ["H", "4i", 0.196, 0, 0.264], ["Si", "8j", 0.2116, 0.3289, 0.6953], ["Si", "8j", 0.2194, 0.4161, 0.2028], ["O", "4i", 0.1085, 0, 0.2155], ["O", "4i", 0.3377, 0, 0.7928], ["O", "8j", 0.1119, 0.0857, 0.718], ["O", "8j", 0.1187, 0.1709, 0.2244], ["O", "8j", 0.1351, 0.2519, 0.7069], ["O", "8j", 0.1534, 0.3656, 0.3995], ["O", "8j", 0.156, 0.3812, 0.9109]]}}, "measured": ["Measured at an unlisted temperature: a = 9.836 Å, b = 18.045 Å, c = 5.275 Å and β = 104.75° (Merli et al., American Mineralogist 85, 532, 2000; COD 9002334). The relaxed volume is 1.1% larger. In the measured cell, the relaxed fractional coordinates put every atom but H within 0.05 Å of its measured place, and every H within 0.13 Å. A measured place of H is often rough, above all where it was found with X-rays, which hardly see H and put it too near the atom that it is bonded to."], "notes_on_the_results": {"notes": ["Relaxed Ca₂Mg₅Si₈O₂₂(OH)₂: space group C2/m, 41 atoms in the primitive cell, 11.17 Å³ per atom, 2.95 g/cm³", "Neighbours: Ca has 8 O at 2.32 to 2.81 Å. Mg1, Mg2 and Mg3 have 6 O at 2.02 to 2.14 Å [MgO₆ octahedron, angles 80 to 97°]. H has 1 O at 0.96 Å, and faces 1 O at 2.75 Å (O–H···O 117°, beyond van der Waals contact). Si1 and Si2 have 4 O at 1.59 to 1.67 Å [SiO₄ tetrahedron, angles 103 to 118°]. O1 has 1 H at 0.96 Å and 3 Mg (1 at 2.06 and 2 at 2.09 Å). O2 has 2 Si at 1.62 Å (140° apart). O3 has 1 Si at 1.60 Å and 3 Mg (1 at 2.06, 1 at 2.08 and 1 at 2.14 Å). O4 has 1 Si at 1.61 Å, 2 Mg at 2.09 Å and 1 Ca at 2.39 Å. O5 has 1 Si at 1.59 Å, 1 Mg at 2.02 Å and 1 Ca at 2.32 Å. O6 and O7 have 2 Si at 1.63 to 1.67 Å (137 to 138° apart) and 1 Ca at 2.55 to 2.81 Å. The shortest Si–Si distance is 3.04 Å, Mg–Mg 3.08 Å, Ca–Si 3.08 Å, Mg–Si 3.19 Å and Ca–Mg 3.21 Å.", "Formation energy: −2.876 eV per atom, from fcc Ca (space group Fm-3m), hcp Mg (space group P6_3/mmc), H₂ molecules, Si (space group Fd-3m) and O₂ molecules.", "Magnetism: no moments.", "r²SCAN had relaxed the crystal to 11.06 Å³ per atom.", "Band gap (PBE0): 7.60 eV, direct, at Γ. On this structure r²SCAN's gap is 5.77 eV, and direct."]}, "run_times": {"this_calculation": ["The learned potential PET-MAD, first guess at the structure, which DFT may not use (41 atoms): 13 s on 4 vCPUs (AMD EPYC).", "r²SCAN single point, 3 runs (41 atoms): from 13 s (24 k-points, spin-polarised) to 18 s (105 k-points) on 16 vCPUs, summing to 45 s.", "r²SCAN single point (41 atoms, 9 k-points): 22 s on 4 vCPUs (Intel Xeon).", "r²SCAN relaxation (41 atoms, 24 k-points, 5 steps): 13 s on 16 vCPUs (Intel Xeon).", "PBE0 relaxation (41 atoms, 9 k-points, 6 steps): 46 s on 16 vCPUs (AMD EPYC).", "r²SCAN single point with band energies, 2 runs (41 atoms, 24 k-points): 14 s (bands at 5 k-points) and 17 s (bands at 80 k-points) on 16 vCPUs.", "PBE0 single point (41 atoms, 12 k-points): 15 s on 16 vCPUs (AMD EPYC).", "Together these used 42 vCPU-minutes."]}}